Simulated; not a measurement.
{"formula": "CaAl12Si4O27", "space_group": "P-3", "property": "surface energy and band edges", "of": {"face": "(1 0 -1 0)", "terminations": ["half a plane of O, with O at 0.10 Å, Al at 0.26 Å, O at 0.38 Å, AlO at 0.57 Å, O at 0.86 Å, Si2O at 1.06 Å, Al at 1.27 Å, O at 1.40 Å, O at 1.60 Å, AlO at 1.82 Å, O at 2.05 Å, O at 2.15 Å, AlO at 2.38 Å, O at 2.60 Å, O at 2.80 Å, Al at 2.93 Å, Si2O at 3.14 Å, O at 3.34 Å, AlO at 3.63 Å, O at 3.82 Å, Al at 3.94 Å, O at 4.10 Å, 2 O at 4.23 Å and O at 4.58 Å beneath it as cut", "half a plane of O, with O at 0.32 Å, Al at 0.43 Å, AlO at 0.67 Å, CaO at 0.97 Å, AlO at 1.27 Å, Al at 1.51 Å, O at 1.62 Å, 2 O at 1.97 Å and O at 2.10 Å beneath it as cut"]}, "method": {"name": "r²SCAN on a slab", "program": "dft"}, "notes": ["The cut leaves half of one plane on each side, and a face that ends in a whole plane can have very different values.", "The slab's two sides differ, so its energy and stress are their means, and any pair of numbers is in the order of the terminations.", "The slab is bare and stoichiometric. A learned potential (PET-OMat) chose its cut.", "The remaining notes are on the crystal's structure and ground state.", "The measured crystal that matches it was made under high pressure, and may be only metastable at normal pressure.", "The gap in r²SCAN is typically 20 to 30% too narrow, by our tests."], "caution": "Some of these results are doubtful; see the notes after them.", "values": {"mean_surface_energy_J_per_m2": null, "ionisation_energy_eV": null, "electron_affinity_eV": null}, "structure": {"cell": {"a": 7.232, "c": 8.61}, "sites": [["Ca", "1a", 0, 0, 0], ["Al", "6g", 0.0501, 0.2568, 0.3535], ["Al", "6g", 0.0859, 0.4532, 0.8652], ["Si", "2d", "1/3", "2/3", 0.1413], ["Si", "2d", "1/3", "2/3", 0.5535], ["O", "1b", 0, 0, 0.5], ["O", "2d", "1/3", "2/3", 0.7507], ["O", "6g", 0.045, 0.2252, 0.7587], ["O", "6g", 0.1039, 0.4918, 0.2383], ["O", "6g", 0.1551, 0.6984, 0.0008], ["O", "6g", 0.1648, 0.744, 0.5079]], "relaxed_in": "r²SCAN", "starting_structure": "a measured one from the Crystallography Open Database", "slab": {"atoms": 132, "thickness_A": 18.8, "surface_cell": {"a": 7.23, "b": 8.61, "gamma": 90.0}}}, "ground_state": {"method": "r²SCAN", "program": "dft", "energy_above_hull_meV_per_atom": 27, "magnetic_order": "none"}, "notes_on_the_results": {"notes": ["As cut, the slab has an electric field inside, from a polar cut or from charge that passes between its sides, and it wasn't relaxed. Another termination of this face needn't have one. Such a field tilts a slab's levels, and makes its energy depend on its thickness. So its figures are unreliable, and none is given as a value.", "The cut breaks 17.7 Al–O (1.87 to 2.12 Å), 6.4 Ca–O (2.56 to 2.91 Å) and 3.2 Si–O (1.72 to 1.86 Å) bonds per nm², for the two new faces together."], "on_the_method": {"known_error": "None applies, since it gives no value."}}, "run_times": {"this_property": ["The learned potential PET-OMat, first guess at the structure, which DFT may not use (44 atoms): 14 s on 4 vCPUs (Intel Xeon).", "The learned potential PET-OMat, screening and relaxations of candidate slabs, 6 runs: from 14 s (at most 128 atoms) to 19 min (at most 200 atoms, 10 faces) on 16 vCPUs (AMD EPYC), summing to 33 min.", "r²SCAN relaxation in a fixed cell, 4 runs (cell with vacuum, 6 steps): from 33 s (88 atoms, 6 k-points) to 2.4 min (264 atoms, 4 k-points) on 16 vCPUs, summing to 5.4 min.", "r²SCAN single point, 16 runs: from 22 s (88 atoms, 4 k-points, cell with vacuum) to 7.5 min (176 atoms, 40 k-points, cell with vacuum) on 16 vCPUs (AMD EPYC), summing to 26 min.", "r²SCAN single point, 4 runs (44 atoms): from 12 s (3×3×3 k-mesh) to 28 s (36 k-points) on 4 vCPUs (AMD EPYC), summing to 84 s.", "r²SCAN single point with band energies, 2 runs (cell with vacuum): 73 s (132 atoms, 9 k-points, bands at 20 k-points) and 4.0 min (264 atoms, 4 k-points, bands at 14 k-points) on 16 vCPUs (AMD EPYC).", "r²SCAN single point with band energies (44 atoms, 18 k-points, bands at 1 k-point): 12 s on 4 vCPUs (AMD EPYC).", "HSE06 single point with band energies (44 atoms, 18 k-points, bands at 3 k-points): 24 s on 16 vCPUs (AMD EPYC).", "HSE06 single point, 2 runs (cell with vacuum): 72 s (88 atoms, 4 k-points) and 2.8 min (176 atoms, 2 k-points) on 16 vCPUs (AMD EPYC).", "Together these used 20 vCPU-hours.", "These runs were for 6 cuts of its faces together."]}}